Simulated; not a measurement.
{"formula": "Mn6TaO12", "space_group": "R-3", "property": "Bader charges", "method": {"name": "r²SCAN+U (U = 1.7 eV on Mn), with Bader's analysis of the density", "program": "our DFT code", "known_error": "In our tests on over 100 crystals, our DFT code's and VASP's mean charges of an element differed by 0.01 e in the median, and by about 0.3 e at most, in perchlorates, where our DFT code's match a calculation with all the electrons."}, "notes": ["Sites are numbered by element in the order of the structure's list, and are given only where an element's atoms differ by 0.05 e or more.", "A Bader charge is not an oxidation state: in a salt it's usually smaller, and in an alloy it also counts how the atoms share the space.", "Our own script averages the atoms' charges, and gives any maximum of the density on a bond between two like atoms of a non-metal or metalloid to those atoms.", "Electrons between the atoms, as in an electride, count as an atom's unless the density has a maximum there.", "The values leave out spin–orbit coupling.", "The remaining notes are on the crystal's structure and ground state.", "r²SCAN+U can choose the wrong magnetic order, or give one to a crystal that really has none.", "With a U, an order of the d orbitals can distort a crystal far more than it really does."], "caution": "The crystal's structure or ground state is in some doubt; see the notes after the results.", "values": {"mean_charges_e": {"Mn": 1.87, "Ta": 3.01, "O": -1.19}, "charges_of_unlike_sites_e": {"O1": -1.2, "O2": -1.19, "O3": -1.12, "O4": -1.23}, "mean_basin_volumes_Å3": {"Mn": 8.1, "Ta": 9.0, "O": 12.0}}, "structure": {"cell": {"a": 8.824, "c": 17.951}, "sites": [["Mn", "18f", 0.0072, 0.7689, 0.4328], ["Mn", "18f", 0.0583, 0.8025, 0.9077], ["Ta", "6c", 0, 0, 0.2761], ["O", "18f", 0.0027, 0.1892, 0.67], ["O", "18f", 0.0145, 0.2362, 0.4557], ["O", "18f", 0.0461, 0.8445, 0.0743], ["O", "18f", 0.0548, 0.8484, 0.7921]], "relaxed_in": "r²SCAN+U (U = 1.7 eV on Mn)", "starting_structure": "a calculated one from the Alexandria database"}, "ground_state": {"method": "r²SCAN+U", "program": "our DFT code", "energy_above_hull_meV_per_atom": 65, "magnetic_order": "ferromagnetic", "kind_of_order_is_decided_in_this_method": false}, "notes_on_the_results": {"notes": ["The remaining notes are on the crystal's structure and ground state.", "The crystal's relaxation began in space group R-3 with 19 atoms in the primitive cell, and didn't keep that symmetry.", "The ground state's Fermi level lies about 0.2 eV below a gap of about 0.6 eV, with 2 holes between them for every 38 atoms.", "The crystal comes out as a metal with its U, which suits insulators: a U favours moments, and an order of charges or orbitals that would open a gap can be missed."]}, "run_times": {"this_property": ["Our DFT code, r²SCAN+U single point with Bader charges (76 atoms, 196 k-points, spin-polarised): 5.6 min on 32 vCPUs (AMD EPYC)."]}}